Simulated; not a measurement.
{"material": "amorphous SiO₂/largely crystalline HfO₂ with an oxide layer of 75% Ca and 25% P", "family": "dipole layers between amorphous silica and largely crystalline hafnia", "design": {"dopant": "P", "codopant": "Ca", "share": 75}, "added_cations_1e14_per_cm2": {"Ca": 5.44, "P": 1.81}, "method": "Learned potentials made this structure. NEP89 quenched the two films, and PET-MAD relaxed them, and then, with every mass set to 25 u, melted the middle of the stack at 5000 K, held it at 3200 K for 4.5 ps, cooled it to 1400 K in 9 ps and then to 100 K, and relaxed it. r²SCAN at 500 eV (PAW, Γ point, dipole correction) then relaxed it for up to 12 steps, towards 0.12 eV/Å. Atoms tagged 0 stayed where the potentials put them, and those tagged 2 moved as one body. The undoped stacks' and crystalline oxides' values were calculated beforehand in the DFT code, with the same PAW files. A threshold shift is the vacuum step of a blank, which is the same stack with a layer of HfO₂, less this stack's. In trials with P alone, no chain of bonds joined the silica to the hafnia in 3 of 16 cells. The shift of such a cell is that of two separate faces with the oxide between them, and not of a bonded gate stack.", "check_against_measurements": "This method missed its check: for six elements, differences between mean shifts were 0.32 V off, where 0.25 was allowed and predicting no change gives 0.44. That supports a large change's direction, and not its size. The other quantities are unchecked. No measured shift was compared for Ca. No measured shift was compared for P.", "limits": "There is no silicon channel, gate metal or fixed charge, and the layer was put at the interface by hand. The potentials have no explicit long-range electrostatics. PET-MAD's energies favour large dipoles more than r²SCAN's do, so it probably exaggerates differences between layers. The slab's free faces can set its gap. The melt's height is fixed by an assumed volume for each oxide, which the added thickness mostly repeats.", "note": "This is one small glass. Its step scatters from glass to glass by 0.6 to 1.2 V, depending on the layer, so only the mean of many is a prediction. A state's shares are as the DFT code divides it among the atoms, and another division would give other shares.", "zero_of_the_shifts": "The blank only adds HfO₂ to HfO₂, which should shift nothing, yet its vacuum step lies 0.26 ± 0.05 V from that of the stack with no layer, for an unknown cause. So the zero of these shifts is unsure by about that much, and those from the blank were mostly more negative than the measured ones.", "threshold_shift_of_all_cells_V": {"mean": -0.69, "standard_error": 0.088, "cells": 128, "mean_from_the_stack_with_no_layer": -0.425}, "r2SCAN": {"vacuum_step_hafnia_less_silica_eV": -0.394, "slab_gap_eV": 4.346, "highest_filled_state_shares": {"O": 0.95, "Si": 0.0, "Hf": 0.05, "Ca": 0.0, "P": 0.0}, "lowest_empty_state_shares": {"O": 0.63, "Si": 0.34, "Hf": 0.0, "Ca": 0.03, "P": 0.0}, "threshold_shift_V": -1.224, "largest_force_left_eV_per_angstrom": 0.088, "dopants": {"Ca": {"effective_coordination_number": 4.82, "oxygen_bond_angstrom": 2.376, "share_of_its_oxygens_on_Si": 0.43, "share_of_its_oxygens_on_Hf": 0.43}, "P": {"effective_coordination_number": 3.93, "oxygen_bond_angstrom": 1.546, "share_of_its_oxygens_on_Si": 0.0, "share_of_its_oxygens_on_Hf": 0.5}}, "Si_O_Si_bridges": 45, "oxygens_on_one_Si": 6, "O_O_bonds": 0}, "structure_from_the_learned_potentials": {"cell_angstrom": [10.5, 10.5, 29.0], "elements": "O O O O O O Si Si O Si Si O Si Si O O O Si O O O O O Si O Si O O O O O O Si O O Si Si Si O Si O O O O Si O O O Si O O Si Si Si O Si O O O Si O Si O O O Si O O O Si O O O Hf O Hf O O Hf O O O O O Hf Hf O O O O O O Hf O Hf O O O O Hf O O O O O O Hf Hf Hf Hf O O Hf O O O Hf Hf O O O Hf O O O Hf Hf Hf O Hf O O O Hf Hf O O Hf O O O O O Hf O Ca O O O O O O Ca Ca P O O Ca O P Ca Ca O", "tags": "0100101101011100000011111000011001011101100101010000111000100011111111112112211222121222121121121111222111121211222221222121222221211211121121111111111111111111111", "positions_angstrom": [[6.141, 8.973, 7.369], [1.152, 6.143, 12.083], [9.391, 1.949, 9.129], [10.166, 5.298, 6.323], [0.812, 7.697, 9.93], [6.963, 2.756, 8.482], [8.343, 3.19, 9.223], [0.318, 9.019, 13.878], [1.742, 6.793, 5.551], [4.3, 8.721, 10.556], [8.683, 5.002, 6.929], [8.799, 0.292, 11.247], [8.8, 3.305, 12.175], [3.252, 9.77, 15.066], [5.403, 3.307, 6.524], [3.148, 7.397, 7.728], [1.824, 9.548, 8.052], [3.17, 6.574, 6.323], [3.683, 3.306, 8.502], [4.172, 9.455, 9.119], [5.563, 9.072, 11.526], [10.369, 3.098, 11.891], [9.14, 6.851, 11.371], [3.578, 3.204, 10.099], [4.36, 7.064, 10.402], [0.199, 6.823, 6.074], [8.494, 9.266, 6.645], [4.538, 7.1, 5.595], [6.724, 8.22, 5.074], [3.828, 1.642, 10.419], [1.975, 3.542, 13.51], [7.877, 6.436, 6.708], [0.592, 8.653, 8.639], [2.203, 3.598, 10.875], [10.077, 9.801, 9.123], [9.027, 0.396, 9.639], [0.259, 7.271, 11.427], [5.488, 9.982, 12.889], [7.638, 0.006, 8.884], [7.844, 6.213, 12.125], [4.668, 9.246, 14.136], [3.407, 5.007, 6.575], [8.854, 4.558, 8.503], [4.766, 3.361, 14.939], [5.357, 8.448, 6.012], [8.44, 4.76, 12.831], [4.016, 9.436, 6.354], [4.531, 0.775, 12.654], [8.147, 7.855, 5.863], [7.968, 3.675, 6.244], [6.979, 1.038, 6.536], [7.304, 10.127, 7.357], [3.268, 0.671, 11.617], [5.328, 5.734, 10.049], [7.015, 10.326, 13.258], [4.506, 4.257, 7.491], [0.11, 7.644, 7.476], [5.345, 5.358, 8.404], [7.367, 6.941, 13.477], [3.329, 9.028, 7.803], [9.567, 7.525, 5.095], [6.842, 2.643, 6.872], [7.991, 3.376, 10.776], [9.634, 10.217, 13.786], [3.088, 9.564, 11.311], [8.502, 0.431, 12.861], [4.554, 4.422, 10.716], [3.498, 0.788, 15.513], [6.691, 5.954, 10.918], [1.432, 2.885, 12.164], [0.358, 8.63, 12.308], [1.857, 1.294, 12.103], [10.367, 3.671, 23.924], [3.383, 9.33, 18.401], [10.426, 7.94, 20.091], [10.365, 10.361, 22.399], [5.115, 9.243, 22.111], [3.332, 7.932, 19.901], [5.095, 6.805, 19.841], [5.114, 6.521, 21.912], [5.116, 3.991, 22.102], [6.863, 3.672, 23.922], [10.442, 2.682, 19.839], [8.615, 9.246, 22.106], [5.119, 1.502, 19.755], [6.865, 5.11, 22.392], [10.368, 6.477, 23.864], [10.363, 1.228, 23.876], [6.858, 2.699, 20.022], [1.614, 9.241, 22.107], [10.339, 5.396, 20.14], [3.34, 5.393, 20.296], [1.614, 7.769, 23.496], [3.423, 0.123, 20.194], [3.405, 4.192, 18.586], [8.616, 3.996, 22.11], [8.108, 0.474, 18.151], [1.691, 0.115, 18.272], [6.937, 5.364, 20.279], [6.777, 9.302, 18.671], [5.123, 1.27, 21.915], [8.615, 6.524, 21.909], [3.362, 8.917, 23.926], [6.799, 0.124, 20.261], [1.504, 8.085, 18.109], [1.739, 2.926, 17.991], [6.88, 4.214, 18.606], [1.615, 2.522, 23.5], [8.649, 6.824, 19.81], [5.114, 7.77, 23.499], [5.183, 8.12, 18.196], [0.078, 4.853, 16.341], [10.367, 5.108, 22.393], [3.366, 6.475, 23.868], [1.62, 6.518, 21.91], [10.363, 8.918, 23.923], [3.365, 10.355, 22.398], [10.462, 9.346, 18.537], [6.864, 6.478, 23.867], [6.865, 8.919, 23.924], [8.616, 1.276, 21.915], [1.658, 1.566, 19.679], [1.617, 3.989, 22.106], [5.126, 5.371, 18.495], [3.366, 3.669, 23.923], [3.366, 5.107, 22.393], [8.614, 7.774, 23.494], [5.117, 2.524, 23.497], [3.368, 1.227, 23.867], [8.648, 1.696, 19.775], [1.611, 1.269, 21.918], [6.837, 7.872, 20.127], [5.087, 0.17, 18.179], [6.865, 10.362, 22.4], [10.342, 4.269, 18.265], [10.254, 0.165, 20.1], [5.205, 2.887, 18.071], [8.616, 2.523, 23.501], [7.23, 9.45, 16.473], [8.516, 5.579, 18.208], [6.87, 1.229, 23.875], [1.725, 5.468, 18.335], [3.399, 2.668, 19.961], [1.592, 6.782, 19.835], [0.048, 7.741, 14.847], [1.73, 6.633, 16.297], [4.29, 5.88, 14.426], [8.601, 3.081, 18.193], [8.632, 8.388, 18.438], [3.474, 4.765, 16.463], [3.351, 8.723, 16.299], [7.876, 1.254, 15.76], [3.052, 5.347, 12.534], [2.297, 2.744, 15.624], [8.315, 0.094, 16.592], [6.056, 5.271, 16.059], [1.825, 9.619, 14.273], [5.573, 1.556, 16.168], [9.774, 10.126, 16.619], [4.718, 4.79, 15.462], [5.903, 7.549, 15.244], [9.183, 5.911, 14.949], [8.354, 2.05, 13.089]]}, "structure_after_r2SCAN": {"cell_angstrom": [10.5, 10.5, 29.0], "elements": "O O O O O O Si Si O Si Si O Si Si O O O Si O O O O O Si O Si O O O O O O Si O O Si Si Si O Si O O O O Si O O O Si O O Si Si Si O Si O O O Si O Si O O O Si O O O Si O O O Hf O Hf O O Hf O O O O O Hf Hf O O O O O O Hf O Hf O O O O Hf O O O O O O Hf Hf Hf Hf O O Hf O O O Hf Hf O O O Hf O O O Hf Hf Hf O Hf O O O Hf Hf O O Hf O O O O O Hf O Ca O O O O O O Ca Ca P O O Ca O P Ca Ca O", "tags": "0100101101011100000011111000011001011101100101010000111000100011111111112112211222121222121121121111222111121211222221222121222221211211121121111111111111111111111", "positions_angstrom": [[6.141, 8.973, 7.369], [1.083, 6.232, 12.113], [9.391, 1.949, 9.129], [10.166, 5.298, 6.323], [0.835, 7.683, 9.903], [6.963, 2.756, 8.482], [8.344, 3.191, 9.217], [0.282, 9.147, 13.742], [1.742, 6.793, 5.551], [4.277, 8.733, 10.556], [8.683, 5.002, 6.929], [8.778, 0.346, 11.21], [8.779, 3.422, 12.126], [3.228, 9.878, 14.862], [5.403, 3.307, 6.524], [3.148, 7.397, 7.728], [1.824, 9.548, 8.052], [3.17, 6.574, 6.323], [3.683, 3.306, 8.502], [4.172, 9.455, 9.119], [5.567, 9.12, 11.457], [10.336, 3.188, 11.797], [9.099, 6.921, 11.272], [3.57, 3.221, 10.085], [4.319, 7.072, 10.404], [0.199, 6.823, 6.074], [8.494, 9.266, 6.645], [4.538, 7.1, 5.595], [6.724, 8.22, 5.074], [3.784, 1.652, 10.364], [1.951, 3.635, 13.38], [7.877, 6.436, 6.708], [0.592, 8.653, 8.639], [2.169, 3.649, 10.776], [10.077, 9.801, 9.123], [9.028, 0.402, 9.625], [0.208, 7.326, 11.388], [5.496, 10.064, 12.791], [7.638, 0.006, 8.884], [7.818, 6.313, 12.077], [4.654, 9.327, 14.005], [3.407, 5.007, 6.575], [8.854, 4.558, 8.503], [4.755, 3.507, 14.621], [5.357, 8.448, 6.012], [8.411, 4.869, 12.778], [4.016, 9.436, 6.354], [4.523, 0.846, 12.565], [8.147, 7.855, 5.863], [7.968, 3.675, 6.244], [6.979, 1.038, 6.536], [7.304, 10.127, 7.357], [3.228, 0.706, 11.574], [5.31, 5.752, 10.043], [7.004, 10.43, 13.174], [4.506, 4.257, 7.491], [0.11, 7.644, 7.476], [5.345, 5.358, 8.404], [7.342, 7.074, 13.404], [3.329, 9.028, 7.803], [9.567, 7.525, 5.095], [6.842, 2.643, 6.872], [7.952, 3.445, 10.741], [9.649, 10.378, 13.691], [3.069, 9.59, 11.298], [8.482, 0.552, 12.803], [4.548, 4.432, 10.704], [3.454, 0.89, 15.318], [6.668, 6.012, 10.883], [1.393, 2.951, 12.066], [0.262, 8.737, 12.179], [1.819, 1.358, 12.03], [10.317, 3.959, 23.584], [3.342, 9.574, 18.097], [10.374, 8.202, 19.787], [10.315, 10.65, 22.058], [5.065, 9.531, 21.771], [3.306, 8.198, 19.569], [5.063, 7.062, 19.508], [5.064, 6.809, 21.572], [5.066, 4.28, 21.762], [6.813, 3.96, 23.581], [10.394, 2.946, 19.527], [8.565, 9.535, 21.765], [5.074, 1.768, 19.427], [6.815, 5.398, 22.052], [10.318, 6.766, 23.523], [10.313, 1.516, 23.535], [6.799, 2.982, 19.668], [1.564, 9.53, 21.766], [10.281, 5.667, 19.787], [3.294, 5.674, 19.965], [1.564, 8.057, 23.155], [3.372, 0.392, 19.861], [3.362, 4.432, 18.294], [8.566, 4.285, 21.769], [8.039, 0.742, 17.85], [1.656, 0.348, 17.953], [6.913, 5.64, 19.904], [6.74, 9.561, 18.381], [5.073, 1.559, 21.574], [8.565, 6.812, 21.569], [3.312, 9.206, 23.586], [6.756, 0.412, 19.938], [1.445, 8.316, 17.807], [1.693, 3.15, 17.712], [6.826, 4.476, 18.228], [1.565, 2.811, 23.16], [8.598, 7.077, 19.463], [5.064, 8.059, 23.158], [5.19, 8.342, 17.842], [0.089, 4.988, 16.049], [10.317, 5.396, 22.052], [3.316, 6.763, 23.527], [1.57, 6.807, 21.569], [10.313, 9.207, 23.582], [3.315, 10.644, 22.057], [10.431, 9.588, 18.243], [6.814, 6.766, 23.526], [6.815, 9.208, 23.584], [8.566, 1.564, 21.574], [1.612, 1.808, 19.368], [1.567, 4.278, 21.765], [5.061, 5.62, 18.175], [3.316, 3.957, 23.582], [3.316, 5.396, 22.052], [8.564, 8.062, 23.154], [5.067, 2.812, 23.156], [3.318, 1.515, 23.527], [8.589, 1.975, 19.458], [1.561, 1.558, 21.577], [6.796, 8.149, 19.826], [5.045, 0.398, 17.871], [6.815, 10.65, 22.059], [10.317, 4.486, 17.97], [10.214, 0.442, 19.769], [5.137, 3.115, 17.736], [8.566, 2.812, 23.161], [7.19, 9.709, 16.178], [8.47, 5.858, 17.795], [6.82, 1.517, 23.534], [1.697, 5.702, 18.013], [3.354, 2.929, 19.667], [1.549, 7.04, 19.501], [-0.017, 7.904, 14.728], [1.697, 6.823, 16.003], [4.355, 6.046, 14.198], [8.56, 3.34, 17.869], [8.587, 8.641, 18.122], [3.459, 4.901, 16.161], [3.299, 8.809, 16.066], [7.868, 1.501, 15.475], [3.014, 5.433, 12.424], [2.239, 2.867, 15.449], [8.276, 0.342, 16.316], [6.069, 5.33, 15.847], [1.823, 9.702, 14.049], [5.542, 1.72, 15.877], [9.731, 10.379, 16.364], [4.724, 4.911, 15.198], [5.837, 7.702, 15.237], [9.044, 6.09, 14.95], [8.332, 2.161, 13.009]]}, "run_times": ["melt and quench of 2 cells with the learned potential PET-MAD, 64 runs (163 atoms): 2,156 to 5,299 s each on 4 vCPUs (AMD EPYC, Intel Xeon).", "r²SCAN relaxation, 128 runs (163 atoms): 114 to 1,486 s each on 16 vCPUs (AMD EPYC, Intel Xeon).", "HSE06 single point, 4 runs (163 atoms): 415 to 686 s each on 16 vCPUs (AMD EPYC, Intel Xeon)."]}